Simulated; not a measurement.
{"formula": "La2Cu2O5", "space_group": "C2/c", "property": "magnetic ground state among collinear orders", "method": {"name": "r²SCAN", "program": "dft", "known_error": "On insulators without a U in our tests, it told rightly whether a magnet has a net moment or is an antiferromagnet in 124 of 135, missed measured ordered moments by 0.4 μB on average, and gave an order to 9 of 22 that really have none. Its competing phases and elements may have used one too. Put on one zero, their energies agreed within 0.13 meV per atom in nine of ten, but about one magnetic run in fifty ended in another state."}, "notes": ["The moments are spins alone, and a site's is that within a sphere whose radius is about 0.4 of its atom's shortest bond.", "A label such as Cu1 counts that element's sites, in the structure's order.", "A real form can lie above another if it is made at high pressure or temperature. DFT can also misrank two forms, as r²SCAN puts rutile above anatase, and hcp Co above bcc."], "caution": "Some of these results are doubtful; see the notes after them.", "values": {"magnetic_order": "antiferromagnetic", "kind_of_order_is_decided_in_this_method": true, "net_moment_μB_per_formula_unit": 0.0, "site_moments_μB": {"Cu1": [0.47, -0.47], "Cu2": [0.55, -0.55], "Cu3": [0.59, -0.59], "O4": [0.15, -0.15], "O5": [0.18, -0.18, 0.06, -0.06], "O8": [0.07, -0.07]}, "list_of_orders": [{"order": "the ground state's order (spins opposed in all of the Cu2–Cu2 pairs at 2.80 Å, none of the Cu2–Cu3 pairs at 2.83 Å, half of the Cu3–Cu3 pairs at 2.83 Å, none of the Cu2–Cu2 pairs at 2.83 Å, all of the Cu1–Cu1 pairs at 3.75 Å, all of the Cu2–Cu2 pairs at 3.75 Å, all of the Cu1–Cu1 pairs at 3.85 Å and all of the Cu1–Cu2 pairs at 3.90 Å)", "energy_meV_per_magnetic_atom": -49}, {"order": "spins opposed in half of the Cu2–Cu2 pairs at 2.80 Å, none of the Cu2–Cu3 pairs at 2.83 Å, all of the Cu3–Cu3 pairs at 2.83 Å, half of the Cu2–Cu2 pairs at 2.83 Å, all of the Cu1–Cu1 pairs at 3.75 Å, all of the Cu2–Cu2 pairs at 3.75 Å, all of the Cu1–Cu1 pairs at 3.85 Å and all of the Cu1–Cu2 pairs at 3.90 Å", "energy_meV_per_magnetic_atom": -46}, {"order": "spins opposed in none of the Cu2–Cu2 pairs at 2.80 Å, none of the Cu2–Cu3 pairs at 2.83 Å, half of the Cu3–Cu3 pairs at 2.83 Å, all of the Cu2–Cu2 pairs at 2.83 Å, all of the Cu1–Cu1 pairs at 3.75 Å, all of the Cu2–Cu2 pairs at 3.75 Å, all of the Cu1–Cu1 pairs at 3.85 Å and 3/4 of the Cu1–Cu2 pairs at 3.90 Å", "energy_meV_per_magnetic_atom": -39}, {"order": "parallel spins (0.6 μB on only 2/3 of the Cu)", "energy_meV_per_magnetic_atom": 0}]}, "structure": {"cell": {"a": 13.886, "b": 3.752, "c": 27.433, "beta": 102.6}, "sites": [["La", "8f", 0.1235, 0.2439, 0.4023], ["La", "8f", 0.1371, 0.2768, 0.2683], ["La", "8f", 0.1538, 0.2947, 0.1353], ["Cu", "8f", 0.0069, 0.2288, 0.6806], ["Cu", "8f", 0.0137, 0.2537, 0.5392], ["Cu", "8f", 0.1845, 0.1212, 0.0288], ["O", "4e", 0, 0.7721, 0.25], ["O", "8f", 0.0076, 0.272, 0.1808], ["O", "8f", 0.0119, 0.2415, 0.6098], ["O", "8f", 0.0406, 0.245, 0.035], ["O", "8f", 0.1726, 0.2767, 0.9618], ["O", "8f", 0.1716, 0.1962, 0.8378], ["O", "8f", 0.1874, 0.2095, 0.7084], ["O", "8f", 0.2029, 0.1868, 0.5863]], "relaxed_in": "r²SCAN", "starting_structure": "a calculated one from the Materials Project"}, "ground_state": {"method": "r²SCAN", "program": "dft", "energy_above_hull_meV_per_atom": 33}, "notes_on_the_results": {"notes": ["By their coarse meshes of k-points, the list's energies can be several meV off.", "Another structure of this formula, a measured one (COD 2005541) in space group Pbam, lies 18 meV per atom below the crystal.", "Spins are opposed in all of the Cu2–Cu2 pairs at 2.80 Å and in none of the Cu2–Cu3 pairs at 2.83 Å. The pairs that O bridges at over 140° are Cu–O–Cu at 3.75 to 3.90 Å (155 to 180°), all opposed.", "This is the lowest state found from 74 collinear starts. The list's distances and energies, per Cu, are from rougher runs with fewer k-points, on one structure close to the final one. With the two compared states relaxed and with the full k-points, this state lies 77 meV per Cu below parallel spins. The list leaves out further states, from −6.1 up. In the list, the state at 0 is a metal.", "Without a U, the gap in r²SCAN of a compound with moments on an open d shell can be several times too narrow."]}}